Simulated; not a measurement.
{"series": "Binding of F⁻, to give Si(IV) with n × fluoride, at a net charge of +4 − n", "what_changes": "the number of ligands, n", "about": "These values are gathered from the members' own records, and the series may have further members that aren't given here. A pair of members is compared in the methods that have both. The methods disagree on it if two put it in opposite orders, each by more than any stated margin, and it's otherwise too close to tell if one is within that margin. Signs are counted likewise. A percentage is null where the mean size is within the margin. Agreement between methods doesn't show that they're right.", "quantities": [{"quantity": "log₁₀ K of binding, with 12 outer waters", "methods_and_checks": ["Single points in def2-TZVPD and SMD water, with any CCSD(T) in a local approximation (DLPNO) and near its basis limit, on B3LYP-D4's structures and vibrations of the lowest forms that a learned potential proposed, at 25 °C. Any CCSD(T) has ωB97M-V's outer waters. All methods share their arrangements, which scatter by about 6 kJ/mol a solute, so small differences between members may be chance. Against 553 binding constants that were measured, or follow from measured constants, ωB97M-V's values with 12 outer waters were 2.5 powers of ten off on average (50% of their mean size), with a mean error of +1.8. The other methods' average misses were: PBE0-D3(BJ) 3.3, r²SCAN-D4 2.9, CCSD(T) 2.5 (on 131). Between like-charged cases that differ only in the ion or the ligand, the 2741 changes were off by 67% of their measured mean size, and 92% of the 1754 of a power of ten or more had the right sign. Within one oxidation state, the 2708 changes were off by 67% of their measured mean size, and 92% of the 1736 of a power of ten or more had the right sign. The check of ωB97M-V, whose marks were 2 powers of ten, 50% and 85%, was missed."], "members": [{"member": "n = 5", "note": "[SiF₄(H₂O)₂] + F⁻ ⇌ [SiF₅(H₂O)]⁻ + H₂O.", "ωB97M-V": 5.9, "PBE0-D3(BJ)": 4.3, "r²SCAN-D4": 4.6, "CCSD(T)": 7.3}, {"member": "n = 6", "note": "[SiF₅(H₂O)]⁻ + F⁻ ⇌ [SiF₆]²⁻ + H₂O.", "ωB97M-V": 0.6, "PBE0-D3(BJ)": 0.0, "r²SCAN-D4": -0.8, "CCSD(T)": 1.6}], "agreement": {"margin": 0.5, "all methods": {"on_each_member's_sign": {"agree": 1, "disagree": 1}, "on_each_pair's_order": {"agree": 1, "disagree": 0}}, "PBE0-D3(BJ) against ωB97M-V": {"on_each_member's_sign": {"agree": 1, "disagree": 0, "too_close_to_tell": 1}, "on_each_pair's_order": {"agree": 1, "disagree": 0}, "mean_difference": -1.1, "mean_absolute_difference_as_percent_of_the_mean_size": 33.8, "mean_absolute_difference_in_changes_between_members_as_percent_of_their_mean_size": 18.9}, "r²SCAN-D4 against ωB97M-V": {"on_each_member's_sign": {"agree": 1, "disagree": 1}, "on_each_pair's_order": {"agree": 1, "disagree": 0}, "mean_difference": -1.35, "mean_absolute_difference_as_percent_of_the_mean_size": 41.5, "mean_absolute_difference_in_changes_between_members_as_percent_of_their_mean_size": 1.9}, "CCSD(T) against ωB97M-V": {"on_each_member's_sign": {"agree": 2, "disagree": 0}, "on_each_pair's_order": {"agree": 1, "disagree": 0}, "mean_difference": 1.2, "mean_absolute_difference_as_percent_of_the_mean_size": 36.9, "mean_absolute_difference_in_changes_between_members_as_percent_of_their_mean_size": 7.5}}}, {"quantity": "log₁₀ K of binding, with no outer waters", "methods_and_checks": ["Single points in def2-TZVPD and SMD water, with any CCSD(T) in a local approximation (DLPNO) and near its basis limit, on B3LYP-D4's structures and vibrations of the lowest forms that a learned potential proposed, at 25 °C. Each species' form was chosen by ωB97M-V, allowing for outer waters, and so needn't be its lowest without them, or in another method. Against 553 binding constants that were measured, or follow from measured constants, ωB97M-V's values with no outer waters were 9.3 powers of ten off on average (185% of their mean size), with a mean error of +9.3. The other methods' average misses were: PBE0-D3(BJ) 10.0, r²SCAN-D4 10.1, LC-ωPBE-D3(BJ) 10.4, CCSD(T) 9.1 (on 188). Between like-charged cases that differ only in the ion or the ligand, the 2741 changes were off by 121% of their measured mean size, and 93% of the 1754 of a power of ten or more had the right sign. Within one oxidation state, the 2708 changes were off by 120% of their measured mean size, and 93% of the 1736 of a power of ten or more had the right sign. The check of ωB97M-V, whose marks were 2 powers of ten, 50% and 85%, was missed."], "members": [{"member": "n = 5", "note": "[SiF₄(H₂O)₂] + F⁻ ⇌ [SiF₅(H₂O)]⁻ + H₂O.", "ωB97M-V": 21.8, "PBE0-D3(BJ)": 21.7, "r²SCAN-D4": 22.5, "LC-ωPBE-D3(BJ)": 20.9, "CCSD(T)": 23.1}, {"member": "n = 6", "note": "[SiF₅(H₂O)]⁻ + F⁻ ⇌ [SiF₆]²⁻ + H₂O.", "ωB97M-V": 15.5, "PBE0-D3(BJ)": 15.3, "r²SCAN-D4": 16.0, "LC-ωPBE-D3(BJ)": 14.9, "CCSD(T)": 16.4}], "agreement": {"margin": 0.5, "all methods": {"on_each_member's_sign": {"agree": 2, "disagree": 0}, "on_each_pair's_order": {"agree": 1, "disagree": 0}}, "PBE0-D3(BJ) against ωB97M-V": {"on_each_member's_sign": {"agree": 2, "disagree": 0}, "on_each_pair's_order": {"agree": 1, "disagree": 0}, "mean_difference": -0.15, "mean_absolute_difference_as_percent_of_the_mean_size": 0.8, "mean_absolute_difference_in_changes_between_members_as_percent_of_their_mean_size": 1.6}, "r²SCAN-D4 against ωB97M-V": {"on_each_member's_sign": {"agree": 2, "disagree": 0}, "on_each_pair's_order": {"agree": 1, "disagree": 0}, "mean_difference": 0.6, "mean_absolute_difference_as_percent_of_the_mean_size": 3.2, "mean_absolute_difference_in_changes_between_members_as_percent_of_their_mean_size": 3.2}, "LC-ωPBE-D3(BJ) against ωB97M-V": {"on_each_member's_sign": {"agree": 2, "disagree": 0}, "on_each_pair's_order": {"agree": 1, "disagree": 0}, "mean_difference": -0.75, "mean_absolute_difference_as_percent_of_the_mean_size": 4.0, "mean_absolute_difference_in_changes_between_members_as_percent_of_their_mean_size": 4.8}, "CCSD(T) against ωB97M-V": {"on_each_member's_sign": {"agree": 2, "disagree": 0}, "on_each_pair's_order": {"agree": 1, "disagree": 0}, "mean_difference": 1.1, "mean_absolute_difference_as_percent_of_the_mean_size": 5.9, "mean_absolute_difference_in_changes_between_members_as_percent_of_their_mean_size": 6.3}}}, {"quantity": "the product's shortest bond from the centre to that ligand, in Å", "methods_and_checks": ["B3LYP-D4 in C-PCM water, with no outer waters. Each species' form was chosen by ωB97M-V, allowing for outer waters, and so needn't be its lowest without them, or in another method."], "members": [{"member": "n = 5", "note": "In [SiF₅(H₂O)]⁻.", "B3LYP-D4": 1.667}, {"member": "n = 6", "note": "In [SiF₆]²⁻.", "B3LYP-D4": 1.713}]}]}